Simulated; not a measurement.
{"formula": "TiO2", "space_group": "I4_1/amd", "property": "the optical frequencies, with the atoms that move in each", "method": {"name": "lattice dynamics at Γ, starting from the crystal as relaxed in BEEF-vdW", "program": "VASP 6.6.1", "run_in": "BEEF-vdW", "as_run": ["VASP calculated the vibrations at Γ from displacements in BEEF-vdW, for the relaxed crystal."], "in_general": "The harmonic frequencies at the zone centre of the primitive cell are calculated in the ground state's own method and magnetic order, for a metal or an insulator. They leave out the longitudinal shift, anharmonicity and the rest of the zone, so they can't show that a crystal is stable. Against 15 or more crystals' measurements, r²SCAN's and HSE06's highest frequency was typically 2 or 3% off, more if soft. Our DFT code gives the force constants, or VASP the forces on displaced atoms, from which our own scripts take them. The scripts impose the crystal's symmetry and the acoustic sum rule, and find the modes."}, "notes": ["VASP calculated the vibrations at Γ from displacements in BEEF-vdW, for the relaxed crystal."], "values": {"lowest_optical_vibration_at_Γ_in_cm⁻¹": 90, "highest_vibration_at_Γ_without_the_longitudinal_shift_in_cm⁻¹": 591}, "structure": {"origin_choice": 2, "cell": {"a": 3.811, "c": 9.716}, "sites": [["Ti", "4a", 0, 0.75, 0.125], ["O", "8e", 0, 0.25, 0.0816]], "relaxed_in": "BEEF-vdW", "starting_structure": "a measured one from the Crystallography Open Database"}, "notes_on_the_results": {"notes": ["Optical vibrations at Γ in cm⁻¹, each with the element that has the largest share of its kinetic energy: 90 (×2, 100% Ti), 180 (×2, 100% O), 185 (×2, 60% O), 291 (60% O), 356 (96% Ti), 388 (×2, 100% O), 478 (96% O), 492 (100% O), 516 (100% O), 591 (×2, 100% O). In a polar crystal these are the transverse frequencies.", "Each element's frequency in cm⁻¹, if one of its atoms moved in every primitive cell, all in step, with the other atoms held, as a root mean square over sites and directions: Ti 186 and O 397. That leaves out the forces between an atom and its own copies, the nearest 3.8 Å away, so an atom that moved alone could be far faster. The root mean square of all the frequencies at Γ, with the three acoustic ones as zero, is 341 cm⁻¹."]}, "run_times": {"this_calculation": ["VASP, BEEF-vdW forces in one displaced cell for Γ phonons, 5 runs (6 atoms, 200 k-points): 35 to 92 s each on 16 vCPUs, summing to 5.1 min."]}}